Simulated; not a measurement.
{"formula": "Mg8IrPt2", "space_group": "C2/m", "property": "Mössbauer parameters", "of": {"nucleus": "193Ir"}, "method": {"name": "r²SCAN", "program": "dft", "known_error": "These runs use's own PAW data, which differ from the ground state's."}, "notes": ["Spin–orbit coupling is left out, which can move the gradients at and beside Ir and Pt. In our tests it moved some heavy elements' by next to nothing, and Bi's in Bi₂Se₃ by over half."], "structure": {"cell": {"a": 14.918, "b": 4.471, "c": 6.44, "beta": 112.45}, "sites": [["Mg", "4i", 0.1119, 0, 0.4355], ["Mg", "4i", 0.1634, 0, 0.9252], ["Mg", "4i", 0.3191, 0, 0.7507], ["Mg", "4i", 0.4776, 0, 0.2282], ["Ir", "2a", 0, 0, 0], ["Pt", "4i", 0.3152, 0, 0.3228]], "relaxed_in": "r²SCAN", "starting_structure": "a calculated one from the Alexandria database"}, "values": {"sites": {"Ir": {"isomer_shift_mm_per_s": 1.01, "quadrupole_splitting_mm_per_s": -1.41, "Vzz_1e21_V_per_m2": -9.12, "asymmetry": 0.11, "Vzz_axis": "along c"}}}, "ground_state": {"method": "r²SCAN", "program": "dft", "energy_above_hull_meV_per_atom": 29, "magnetic_order": "none"}, "notes_on_the_results": {"notes": ["The parameters are for atoms at rest. Velocities are for the γ ray of 73 keV. The splitting has the sign of eQVzz, for the ground level's tabulated quadrupole moment Q of +751 mb (Stone, IAEA, INDC(NDS)-0833, 2021).", "At Ir, a coarser mesh of k-points changes the quadrupole splitting by 0.12 mm/s.", "By Löwdin's projections in the DFT code, Ir's d orbitals hold 8.84 electrons, and dxy + dx²−y² − (dxz + dyz)/2 − dz² is 0.00, with z along the axis of Vzz. These counts move charge from anions to cations, so they compare only between sites with like neighbours, and to about 0.03 electron. A positive imbalance makes Vzz more positive, but uneven p orbitals, which aren't counted, often outweigh it.", "The isomer shift is against Ir metal, from the density at the nucleus by a straight line that is fitted to the measured shifts of 7 sites. So few sites make the known error itself unsure, and five of them are complex ions, which we calculated in salts of our own choice."]}, "run_times": {"this_property": ["r²SCAN single point with electric field gradients (11 atoms, 960 k-points): 87 s on 4 vCPUs (Intel Xeon).", "r²SCAN single point with electric field gradients on a coarser k-mesh as a check (11 atoms, 480 k-points): 60 s on 4 vCPUs (Intel Xeon).", "r²SCAN single point (11 atoms, 480 k-points): 26 s on 16 vCPUs (Intel Xeon).", "Together these used 17 vCPU-minutes."]}}